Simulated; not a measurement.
{"formula": "C10H10O4", "space_group": "P-1", "property": "effective masses", "method": {"name": "r²SCAN+rVV10 without spin–orbit coupling or phonons, as the bare bands' conductivity masses, averaged over each edge's carriers at 300 K", "program": "The DFT code and BoltzTraP2 26.3.1"}, "notes": ["A carrier's mass is the harmonic mean over directions.", "The distance to the next band is the least at one k-point, among the states within 0.1 eV of the edge.", "Coordinates of k are in the reciprocal axes of the conventional cell.", "The remaining notes are on the crystal's structure and ground state.", "In a crystal of molecules, the gap in r²SCAN+rVV10 was typically 35 to 45% narrower than by G₀W₀ in our tests."], "caution": "Some of these results are doubtful; see the notes after them.", "structure": {"cell": {"a": 6.771, "b": 8.151, "c": 8.335, "alpha": 77.99, "beta": 88.75, "gamma": 88.37}, "sites": [["C", "2i", 0.0394, 0.2471, 0.4651], ["C", "2i", 0.0814, 0.8259, 0.8964], ["C", "2i", 0.1201, 0.6728, 0.824], ["C", "2i", 0.1507, 0.7085, 0.6375], ["C", "2i", 0.1917, 0.3686, 0.4114], ["C", "2i", 0.2903, 0.565, 0.9122], ["C", "2i", 0.2975, 0.396, 0.8816], ["C", "2i", 0.3136, 0.4732, 0.3631], ["C", "2i", 0.3074, 0.2558, 0.8563], ["C", "2i", 0.304, 0.8392, 0.5793], ["H", "2i", -0.0166, 0.602, 0.8493], ["H", "2i", 0.0011, 0.2437, 0.5939], ["H", "2i", 0.083, 0.9757, 0.1239], ["H", "2i", 0.0953, 0.1226, 0.4553], ["H", "2i", 0.2103, 0.5924, 0.6061], ["H", "2i", 0.2754, 0.5605, 0.0439], ["H", "2i", 0.3175, 0.1304, 0.8369], ["H", "2i", 0.4194, 0.5685, 0.3225], ["H", "2i", 0.4302, 0.627, 0.8742], ["H", "2i", 0.4501, 0.9472, 0.3893], ["O", "2i", 0.0435, 0.0653, 0.1878], ["O", "2i", 0.1534, 0.8405, 0.0265], ["O", "2i", 0.3466, 0.8593, 0.4225], ["O", "2i", 0.3801, 0.9191, 0.671]], "relaxed_in": "r²SCAN+rVV10", "starting_structure": "a measured one from the Crystallography Open Database"}, "values": {"electron_mass_mₑ": 10, "electron_masses_by_direction_mₑ": {"at 11° from a": 4.2, "at 8° from c": 28, "at 14° from the normal to the ac plane": 37}, "electron_density_of_states_mass_mₑ": 9.8, "effective_density_of_conduction_states_at_300_K_per_cm3": 7.7e+20, "conduction_bottom_at": "near k = (0.08, 0.23, 0.53)", "distance_to_the_next_conduction_band_eV": 0.29, "hole_mass_mₑ": 6.6, "hole_masses_by_direction_mₑ": {"at 19° from c": 2.9, "at 20° from the normal to the ac plane": 16, "at 5° from the normal to the bc plane": 22}, "hole_density_of_states_mass_mₑ": 9.5, "effective_density_of_valence_states_at_300_K_per_cm3": 7.3e+20, "valence_top_at": "near k = (−0.05, 0.22, 0.38)", "distance_to_the_next_valence_band_eV": 0.0}, "ground_state": {"method": "r²SCAN+rVV10", "program": "dft", "energy_above_hull_meV_per_atom": 326, "magnetic_order": "none"}, "notes_on_the_results": {"notes": ["HSE06 puts the conduction bottom at zone-boundary point k = (0, 0.5, 0.5), so the electrons' masses may differ from these.", "The remaining notes are on the crystal's structure and ground state.", "Its volume ends 5% smaller than in the measured structure from which it began. The calculation leaves out thermal and zero-point expansion."], "on_the_method": {"known_error": "We have no test on crystals of molecules or on bands as narrow as its electrons' and holes', whose masses depend strongly on the functional, and whose real carriers often hop as small polarons."}}, "run_times": {"this_property": ["r²SCAN+rVV10 single point with band energies, 6 runs (48 atoms, 24 k-points): from 11 s (bands at 2 k-points) to 51 s (bands at 320 k-points) on 16 vCPUs (Intel Xeon), summing to 3.0 min.", "BoltzTraP2, band interpolation and Boltzmann transport (48 atoms, 10 bands, 396 irreducible k-points): 9 s on 4 vCPUs (AMD EPYC).", "Together these used 49 vCPU-minutes."]}}